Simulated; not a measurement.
{"material": "amorphous Si₄₉Y₃₀B₂₁ oxide", "nominal_atomic_percent": {"B": 7.65, "O": 63.57, "Si": 17.85, "Y": 10.93}, "how_its_cells_were_made": "The learned potential PET-MAD-S 1.6 cooled 6 melts of about 99 atoms (starting temperature 3800 to 4400 K) at 100 to 120 K/ps, with its pressure corrected to DFT's, to 45% of their starting temperature, and then to 300 K in a few ps. VASP, in r²SCAN+rVV10 without spin, then relaxed each glass's atoms and volume at 0 K. Springs kept the hot anions from pairing. So fast a quench leaves more disorder than a real glass has, and the composition may really crystallise or unmix.", "cell": "Number 1 of 6. One cell's values scatter about the glass's.", "atoms_in_the_cell": {"B": 7, "O": 63, "Si": 18, "Y": 11}, "structure": {"method": "A learned potential's quench, last relaxed in r²SCAN+rVV10 by our DFT code.", "cubic_cell_side_angstrom": 10.882, "positions_angstrom": {"B": [[1.0, 9.59, 6.95], [7.85, 5.3, 6.53], [5.47, 3.58, 8.17], [5.14, 8.31, 7.25], [4.12, 6.83, 0.58], [9.24, 8.56, 10.11], [1.61, 0.76, 7.85]], "O": [[3.74, 4.21, 4.2], [4.34, 6.92, 10.16], [6.4, 1.38, 1.94], [0.2, 3.12, 10.2], [5.81, 4.86, 8.17], [4.48, 8.9, 6.16], [6.23, 9.67, 2.47], [3.02, 6.67, 5.59], [6.76, 4.08, 2.39], [6.96, 5.56, 5.43], [10.82, 3.28, 1.89], [9.82, 7.51, 2.86], [9.8, 2.67, 4.21], [0.79, 0.97, 0.88], [7.5, 2.86, 0.16], [7.18, 8.21, 5.19], [8.66, 2.79, 8.75], [1.63, 7.86, 10.44], [9.89, 1.75, 6.82], [10.74, 9.25, 7.54], [4.74, 7.46, 1.65], [9.81, 5.44, 9.94], [8.43, 4.06, 6.48], [3.61, 1.95, 2.6], [5.94, 2.57, 8.95], [1.51, 2.85, 3.97], [8.48, 10.34, 6.56], [8.92, 5.23, 1.58], [6.32, 8.86, 10.76], [10.09, 6.87, 5.44], [1.44, 10.86, 6.69], [7.46, 0.6, 9.48], [4.14, 9.82, 0.76], [8.56, 8.32, 8.99], [3.32, 9.6, 8.99], [9.26, 7.63, 0.3], [4.94, 3.24, 0.78], [1.28, 7.4, 3.75], [10.72, 4.14, 7.83], [5.09, 6.72, 4.33], [1.52, 5.42, 9.61], [1.35, 9.3, 1.92], [2.29, 3.23, 0.8], [3.61, 1.77, 5.21], [9.9, 9.72, 10.42], [0.89, 0.51, 8.95], [2.85, 9.16, 4.23], [7.25, 6.62, 2.94], [4.55, 3.23, 7.13], [7.97, 6.24, 7.48], [8.65, 10.85, 2.58], [6.75, 5.91, 0.37], [1.89, 8.54, 6.67], [3.65, 1.17, 10.73], [2.58, 1.73, 7.74], [2.98, 6.1, 1.03], [0.42, 6.04, 1.08], [0.19, 5.1, 3.75], [0.14, 9.91, 4.12], [4.77, 7.06, 7.61], [6.1, 8.98, 7.91], [4.98, 0.62, 7.23], [7.06, 0.6, 4.37]], "Si": [[6.7, 6.89, 4.42], [6.41, 2.89, 1.36], [5.41, 8.98, 1.21], [9.76, 6.09, 0.56], [1.37, 9.07, 3.5], [3.12, 2.7, 3.96], [7.4, 2.21, 9.58], [3.62, 2.32, 0.97], [7.06, 0.18, 2.8], [3.07, 8.28, 5.58], [10.63, 6.67, 3.96], [1.63, 6.36, 0.1], [0.07, 3.48, 3.49], [0.13, 4.49, 9.38], [9.46, 3.19, 7.37], [7.34, 5.49, 1.78], [3.9, 1.73, 6.81], [0.78, 2.55, 0.74]], "Y": [[9.54, 0.11, 8.5], [9.49, 0.67, 4.8], [8.95, 8.1, 6.73], [2.8, 7.65, 8.65], [4.75, 5.29, 6.11], [6.59, 6.91, 9.35], [9.97, 9.37, 1.79], [5.18, 10.6, 9.59], [2.08, 10.33, 10.84], [6.39, 10.3, 5.99], [3.23, 6.17, 3.35]]}}, "density": {"method": "The volume that VASP's r²SCAN+rVV10 gave after the learned potential's quench.", "known_error": "It was 4% from the measured density (root mean square) in 45 oxide glasses and dense films.", "g_per_cm3": 3.31}, "thermal_conductivity": {"method": "Calculated by the harmonic theory of Allen and Feldman, in r²SCAN+rVV10 without spin, by our plane-wave PAW DFT code. That relaxed the cell's atoms again at its volume, to 0.003 eV/Å, and found its force constants by perturbation theory, at 500 eV and Γ. They were interpolated to 4×4×4 wavevectors, with the long-ranged forces of the Born charges. A mode's diffusivity sums its couplings to the others by the heat flux, and we gave that sum's delta function a Gaussian's standard deviation of 1.4 meV, which is four spacings of the lower half of the modes. The modes have Bose–Einstein statistics, and the structure is frozen at every temperature. Anharmonicity, the long free paths of sound waves, any electrons' heat and a film's interfaces are left out.", "known_error": "It usually reads low, and it failed its check on films. For about 55 bulk oxide glasses at room temperature, it gave a median 0.8 of the measured value, and 0.65 to 1.1 for eight in ten. About a quarter of those were measured as diffusivities, which we multiplied by our own heat capacities. For 19 oxide and nitride films the median was 0.8 too, but that range was 0.5 to 1.6, and it predicted the changes between one laboratory's films no better than assuming none. In–Zn and In–Ga–Zn oxides read 0.45 to 0.75, and no oxide of Hf or Zr could be checked. Other temperatures are nearly unchecked, and the cold values can be much lower still, as Si₃N₄'s was at 100 K.", "at_300_k_w_per_m_k": 0.713, "along_x_y_and_z_at_300_k_w_per_m_k": [0.705, 0.702, 0.732], "by_temperature_w_per_m_k": {"100 K": 0.381, "150 K": 0.515, "200 K": 0.605, "250 K": 0.667, "300 K": 0.713, "400 K": 0.775, "500 K": 0.814, "600 K": 0.839}}, "dielectric_response": {"method": "Perturbation theory in r²SCAN+rVV10 by our DFT code, on a shifted 2×2×2 mesh, with the ions' part from the harmonic modes at Γ. One soft mode can dominate that part in a cell.", "known_error": "These weren't themselves checked against measurements. In 356 oxide cells both constants were a median 2% above those of a method in VASP, whose static constant erred by about 25% against measured oxides. That one was 1.6 to 1.8 times too high for five of nine films with much La or Zr, and only 0.4 to 0.6 of the four highest measured constants, those of Nb₂O₅, SrTa₂O₆, LaLuO₃ and a bismuth borate.", "electronic_dielectric_constant": 2.76, "static_dielectric_constant": 7.5, "mean_born_charges_e": {"B": 2.14, "O": -1.8, "Si": 3.29, "Y": 3.57}}, "run_times": ["r²SCAN+rVV10 relaxation, perturbation theory with a field and Allen–Feldman sums in our DFT code (99 atoms): 424 s on 16 vCPUs (AMD EPYC)."]}